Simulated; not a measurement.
{"property": "adsorption energy", "adsorbate": "N", "adsorbate_name": "nitrogen atom", "adsorbate_formula": "N", "surface": "bare Al(111)", "series": ["Adsorption of single atoms on bare Al(111), changing the element", "Adsorption of NHx on bare Al(111), changing the number of H", "Adsorption of N on the close-packed faces of bare metals, changing the metal"], "definition": "The energy of the slab with one adsorbate, less those of the relaxed clean slab and the free adsorbate, so that a negative one means binding. It has no zero-point, thermal or spin–orbit term.", "method": "Plane-wave PAW DFT, with a dipole correction and Gaussian smearing of 0.2 eV, extrapolated to none. r²SCAN+rVV10 relaxed the slabs at a cutoff of 570 eV with a shifted 2×2 mesh, and their energies are single points with a Γ-centred 3×3 mesh. rev-vdW-DF2, vdW-DF2 and RPBE each relaxed the lowest structure and its references again, with no search of its own (so a looser form may be lower in it) and with the slab scaled to its own lattice, at 510 eV (570 for vdW-DF2). The free adsorbate is in a box, at Γ with 0.01 eV of smearing. The DFT code's cutoffs are the middle of a smooth edge, and its single points have its search for lower electronic states. The slab's runs have no spin, and that with the adsorbate was tested for a magnetic state.", "slab": "The slab was cut from the bulk crystal, with 4 atomic layers. The lowest 2 are held at the bulk's places. Its cell has 64 Al, and one adsorbate on one side, which is 0.91 per nm².", "search": "The learned potential PET-MAD with D3 and another learned potential proposed poses from 128 starts and 8 further moves. DFT took a few steps in 2 trials, and went on to relax 2. The search didn't look for reactions with the surface or for sites beneath it, which may lie lower. Starts were put in contact, so a barrier may lie between the gas and a structure here.", "known_errors": "Against 21 measured energies of atoms, CH₃, CO and NO on late transition metals, most at a higher coverage than ours, r²SCAN+rVV10 failed our check. It missed them by 0.55 eV on average (23% of their mean), always binding too strongly, and changes between like cases by 0.14 eV (38%). The other methods' errors in the energies were 20% in rev-vdW-DF2, 8% in vdW-DF2 and 8% in RPBE. For CO and NO alone r²SCAN+rVV10's error was 51%, and it put CO on another site on 4 of 5 metals where it is measured on top. Against the RPA on its own structures, on Cu, Ru, Mo and TiN, r²SCAN+rVV10 bound molecules more strongly by 0.42 eV on average (44%, in 38 cases), and atoms and radicals by 0.45 eV (12%, in 17). rev-vdW-DF2 did so by 21% and 13%. In 70 random cases, two searches that were at least as thorough as this one differed by over 0.05 eV in five (by up to 1.2 eV, or about 50%), and in a sixth only one of them found a minimum with the molecule whole. So a lower structure is missed in a few per cent or more. In 25 cases, 1.3 to 2 times the area moved the energy by 0.02 eV on average (1%), and 0.19 at most. On ten metallic faces two more held layers moved CO's and O's energies by 0.06 eV on average (2%), and by 0.13 at most.", "adsorption_energy_eV": {"r²SCAN+rVV10": -6.3, "rev-vdW-DF2": -6.62, "vdW-DF2": -6.59, "RPBE": -6.08}, "the_same_from_half_of_N2_eV": {"r²SCAN+rVV10": -1.5, "rev-vdW-DF2": -1.46, "vdW-DF2": -1.47, "RPBE": -1.01}, "in_r²SCAN+rVV10": {"geometry": {"about": "A bond here is a distance within 0.4 Å of the sum of two covalent radii, or 0.3 Å with H.", "binding": "It is bonded to 3 Al of the surface, in a hollow with no atom of the next layer beneath it.", "bonds_to_the_surface": {"adsorbate N to surface Al": {"ang": [1.83, 1.83, 1.83], "bond_index_ICOBI": [0.76, 0.76, 0.76]}}, "height_of_its_lowest_N_over_the_outermost_Al_ang": 0.82, "largest_move_in_the_slab_but_for_H_ang": {"Al": 0.13}, "shortest_distance_to_its_periodic_images_ang": 11.28}, "parts_of_the_energy_eV": {"straining_the_slab": 0.13, "joining_the_two_in_those_shapes": -6.43}, "rVV10's_term_within_the_whole_eV": -0.07, "bader_charges_e": {"warning": "Some basins in these runs were ill defined or lay off the nuclei, so these charges are less sure than usual.", "net_on_the_adsorbate's_atoms": -2.38, "at_its_closest_bonds_before_and_after": {"surface Al": [0.01, 0.96]}}, "work_function_clean_and_covered_eV": [4.17, 4.24], "moments_muB": {"free_adsorbate": 3.0, "clean_slab": 0.0, "slab_with_the_adsorbate": 0.0, "of_which_on_the_adsorbate_by_hirshfeld": 0.0}, "vibrations": {"about": "Harmonic and unscaled. The slab is fixed but for atoms bonded to the adsorbate (unless 6.5 or more times as heavy as their partner), so some modes are partly the slab's. The zero-point change is with all of it fixed. The adsorbed list has only modes with over 12% of their kinetic energy on the adsorbate. Modes against the surface are rough, and those under 100 cm⁻¹ aren't listed.", "adsorbed_per_cm": [719, 713], "change_of_zero_point_energy_on_adsorption_eV": 0.1}, "other_relaxed_structures": [{"binding": "It is bonded to 3 Al of the surface, in a hollow with an atom of the next layer beneath it.", "closest_bonds": ["adsorbate N to surface Al, 1.83 Å", "adsorbate N to surface Al, 1.83 Å"], "energy_from_the_same_zero_eV": -6.12}], "structure": {"about": "In Å, from the slab's nearest atom, with z along the outward normal.", "cell_ang": [[11.281, 0.0, 0.0], [-5.641, 9.77, 0.0], [0.0, 0.0, 24.0]], "adsorbate": ["N -1.46 -0.84 0.71"], "nearest_atoms_of_the_slab": ["Al 0.00 0.00 0.00", "Al -1.46 -2.53 0.00", "Al -2.91 0.00 -0.02", "Al 1.41 -2.50 -0.17", "Al -1.47 2.47 -0.21", "Al -4.33 -2.49 -0.21", "Al -0.04 -1.66 -2.44", "Al -1.48 0.79 -2.45", "Al -2.88 -1.64 -2.45", "Al -2.87 -4.91 -0.11"]}}, "as_the_other_functionals_relaxed_it": {"rev-vdW-DF2": {"lattice_longer_by_percent": 1.3, "bond_from_its_N_to_Al_ang": 1.84}, "vdW-DF2": {"lattice_longer_by_percent": 2.6, "bond_from_its_N_to_Al_ang": 1.85}, "RPBE": {"lattice_longer_by_percent": 1.9, "bond_from_its_N_to_Al_ang": 1.86}}, "orbital_levels_from_the_vacuum_eV": {"about": "An empty level within 1.2 eV of the vacuum is left out.", "r²SCAN+rVV10": {"free_adsorbate": {"highest_filled": -8.85, "lowest_empty": -3.11}}}, "runs_below": "They are those on the slab with its adsorbate, and any that ran out of memory. The references' had like inputs, and are left out with their warnings. The first steps were stopped after six on purpose, which the DFT code can call a failure.", "run_times": ["relaxations with a learned potential, and not DFT (65 atoms): 7 s on one shared H100.", "search for poses with the learned potential PET-MAD-S 1.6.0 and D3 (65 atoms): 168 s on 16 vCPUs (Intel Xeon).", "r²SCAN+rVV10 first steps from several poses in the DFT code (65 atoms): 64 s on 8 vCPUs (AMD EPYC).", "r²SCAN+rVV10 forces at displaced structures, for vibrations, in the DFT code (65 atoms): 399 s on 8 vCPUs (AMD EPYC).", "r²SCAN+rVV10 single point, 2 runs (65 atoms): 45 to 248 s each on 8 vCPUs (AMD EPYC).", "rev-vdW-DF2 relaxation (65 atoms): 33 s on 8 vCPUs (AMD EPYC).", "rev-vdW-DF2 single point (65 atoms): 25 s on 8 vCPUs (AMD EPYC).", "vdW-DF2 relaxation (65 atoms): 68 s on 8 vCPUs (AMD EPYC).", "vdW-DF2 single point (65 atoms): 32 s on 8 vCPUs (AMD EPYC).", "RPBE relaxation (65 atoms): 26 s on 8 vCPUs (AMD EPYC).", "RPBE single point (65 atoms): 60 s on 8 vCPUs (Intel Xeon)."]}